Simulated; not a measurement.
{"formula": "Sc6PdSi2", "space_group": "P-62m", "property": "optical response and colour of a metal", "method": {"name": "r²SCAN", "program": "dft", "known_error": "In our tests on 21 metals, its reflectance near 633 nm missed the measured one by 4 percentage points in the median, but by 19 to 28 in copper, TiN and AuAl₂, and in an earlier test by 38 in VN."}, "notes": ["The spectrum is that of independent particles, without local fields or spin–orbit coupling. The free electrons' damping isn't calculated, but taken as 0.1 eV. The transitions between bands are smeared by 0.1 eV, and their lifetimes, which would smooth peaks and dips, are left out.", "A reflectance is a flat surface's at normal incidence, and the colour is that of its mirror reflection in daylight. They and ε are means over polarisations. The film is free-standing and has that mean ε, and the sunlight is AM1.5G. The sphere is far smaller than the wavelength, and a value for a range is a mean over photon energy. The dip is the lowest clear local minimum from 390 to 750 nm, and its place is only rough.", "These are the figures of the magnetic order that is given, and can change much with that order. The plasma energy and colour can be far off if the moments are false.", "The lowest plasmon is taken as the first energy at which ε₁ rises through zero with an ε₂ under 2, or under 5 if that zero is sharp. The strongest peak of energy loss can lie far higher. Over 8 eV ε₁ often grazes zero, so the plasmon can be many eV wide, and another zero could have counted. Its energy hasn't been tested against measurement.", "The remaining notes are on the crystal's structure and ground state.", "r²SCAN can give a metal moments that are too large, or that the real one lacks, and can choose the wrong order."], "structure": {"cell": {"a": 7.42, "c": 3.869}, "sites": [["Sc", "3f", 0.409, 0, 0], ["Sc", "3g", 0.7409, 0, 0.5], ["Pd", "1a", 0, 0, 0], ["Si", "2d", "1/3", "2/3", 0.5]], "relaxed_in": "r²SCAN", "starting_structure": "a calculated one from the Open Quantum Materials Database"}, "values": {"unscreened_plasma_energy_of_free_electrons_eV": 2.05, "least_unscreened_plasma_energy_over_polarisations_eV": 1.15, "polarisation_of_plasmon_and_onset": "along c", "lowest_plasmon_eV": 14.26, "interband_onset_eV": null, "reflectance_percent": {"450 nm": 44, "550 nm": 44, "633 nm": 41, "650 nm": 42}, "permittivity_at_633_nm": {"ε1": 2.9, "ε2": 11}, "dip_in_reflectance": {"wavelength_nm": 620, "reflectance_percent": 40}, "interband_ε2": {"0.5 eV": 47, "0.75 eV": 39, "1 eV": 36, "1.25 eV": 25, "1.5 eV": 21, "2 eV": 12, "3 eV": 11, "5 eV": 7.3}, "colour_CIELAB": {"L*": 72, "a*": -3, "b*": -1, "C*": 3}, "sunlight_absorbed_by_an_opaque_piece_percent": 49, "daylight_through_a_10_nm_film_percent": 32, "width_of_hyperbolic_range_eV": 0.0, "absorption_of_a_small_sphere_in_water_um2_per_um3": {"400 to 700 nm": 17, "700 to 1350 nm": 6.9}, "mean_interband_ε2_from_800_to_2500_nm": 33}, "ground_state": {"method": "r²SCAN", "program": "dft", "energy_above_hull_meV_per_atom": 69, "magnetic_order": "ferromagnetic"}, "notes_on_the_results": {"notes": ["The free electrons' plasma energy is 2.05 eV (1.1 across c and 3.2 along c). The plasmon is given for light polarised along c, where the crystal conducts best. That polarisation's ε₁ first rises through zero at 1.45 eV, but with an ε₂ of 14 that is too damped to count as a plasmon. The lowest zero that is sharp, or has little loss, is the plasmon at 14.26 eV.", "Up to 8 eV, the mean ε₂ of the transitions between bands has a local peak of 15 at 2.3 eV. For light polarised along c, the ε₂ of the transitions between bands is already over 1 at 0.3 eV, the lowest energy that is looked at, so no onset is given. A clear window, in which it stays under 1 just above the plasmon, is looked for only where the plasmon lies under 5 eV.", "At 633 nm, depending on the polarisation, it reflects 42% across c and 38% along c, a contrast of 4 points.", "The absorption of a small sphere of it in water has no strong, clear peak between 0.5 and 5 eV, but rises to 63 μm² per μm³ by 5 eV. The sphere's plasmon needs ε₁ near −3.5 and a small ε₂.", "From 0.3 eV, the lowest energy that is looked at, to 1.37 eV, ε₁ is negative for one polarisation and positive for another, and that is the widest of several such stretches. But to count as hyperbolic it has to be larger in size than ε₂ in both, and no such range is 0.05 eV wide. Within that stretch it comes nearest at 0.30 eV, where ε is 42 + 52i across c and −56 + 77i along c."]}, "run_times": {"this_property": ["r²SCAN single point with independent-particle optics (9 atoms, 637 k-points, 138 bands, k·p interpolation between the k-points, spin-polarised): 7.0 min on 4 vCPUs (Intel Xeon)."]}}